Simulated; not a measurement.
{"formula": "Ag2AuAlF6", "space_group": "C2/m", "property": "phonon spectrum", "method": {"name": "harmonic phonons by finite displacements in r²SCAN", "program": "The DFT code for the forces and phonopy 4.13 for the interpolation, with our own scripts for the force constants and sums", "known_error": "In our tests of r²SCAN on insulators without moments, the highest optical frequency at Γ, without any longitudinal shift, was typically 1.3% from the measured one (91 crystals) and the entropy at 298 K 1.2% (62), with nine in ten within about 6 and 4%, but one soft polar mode was 30% too low."}, "notes": ["The force constants are from frozen waves at 6 distinct wavevectors, on a superlattice that is at least 10 Å across.", "The LO–TO splitting is from Born charges and ε∞ found by perturbation theory with r²SCAN.", "The optical frequencies at Γ are without the shift of the longitudinal modes.", "The sums over the modes are given whether or not the crystal survives to each temperature, and leave out anharmonicity and thermal expansion.", "An instability between the calculated wavevectors could be missed, as could a weak one to a uniform strain.", "The Debye temperature is that of a Debye spectrum with the same mean frequency, and can lie far from the usual one, which rests on the sound waves.", "The dispersion's lines are in the reciprocal axes of the conventional cell, and run from Γ up to the wave that doubles the primitive cell. A point with * is interpolated, which is least sure for the lowest branches, and can make a real mode imaginary. At ζ = 0 the longitudinal modes have their shift for that direction.", "Wavevectors q are in the reciprocal axes of the conventional cell. After ≡ comes the shortest equivalent one.", "The values leave out spin–orbit coupling.", "The remaining notes are on the crystal's structure and ground state.", "r²SCAN puts Cu's and Ag's filled d levels too high, so such a compound's gap is typically 1 to 2 eV too narrow, and can close."], "structure": {"cell": {"a": 6.937, "b": 8.334, "c": 5.043, "beta": 111.84}, "sites": [["Ag", "4g", 0, 0.1757, 0], ["Au", "2c", 0, 0, 0.5], ["Al", "2d", 0, 0.5, 0.5], ["F", "4i", 0.3141, 0, 0.6873], ["F", "8j", 0.149, 0.3477, 0.7383]], "relaxed_in": "r²SCAN", "starting_structure": "a calculated one from the Alexandria database"}, "values": {"has_imaginary_modes": false, "highest_frequency_cm-1": 666, "optical_frequencies_at_gamma_cm-1": [56, 70, 76, 87, 96, 114, 116, 120, 125, 175, 184, 207, 247, 258, 295, 298, 318, 331, 372, 372, 426, 434, 454, 525, 569, 590, 601], "highest_longitudinal_frequency_at_gamma_cm-1": 666, "frequencies_at_zone_boundary_cm-1": {"q = (0, 0, 1/2)": [32, 41, 53, 73, 74, 74, 83, 101, 102, 117, 140, 153, 160, 197, 199, 216, 253, 286, 307, 308, 351, 371, 380, 382, 430, 472, 528, 562, 613, 629], "q = (1, 0, 0) ≡ (0, 1, 0)": [32, 39, 49, 66, 73, 80, 82, 97, 102, 103, 130, 157, 170, 198, 202, 235, 247, 293, 301, 325, 353, 376, 377, 400, 442, 454, 525, 566, 617, 624], "q = (1/2, 1/2, 1/2)": [35, 51, 51, 69, 71, 76, 82, 97, 110, 112, 127, 139, 167, 192, 222, 230, 247, 278, 310, 318, 359, 371, 373, 415, 456, 470, 502, 576, 599, 621], "q = (1/2, 1/2, 0)": [35, 56, 59, 64, 76, 84, 88, 99, 114, 115, 124, 126, 169, 179, 214, 220, 257, 283, 293, 331, 362, 371, 398, 399, 431, 476, 512, 585, 598, 658], "q = (1, 0, 1/2)": [36, 48, 57, 64, 74, 81, 84, 97, 110, 126, 136, 139, 141, 185, 210, 224, 261, 278, 291, 308, 348, 380, 383, 427, 445, 470, 528, 567, 594, 603]}, "dispersion_cm-1": {"(ζ, 0, 0)": {"ζ = 0": [0, 0, 0, 56, 70, 76, 88, 96, 114, 116, 120, 125, 175, 184, 207, 258, 258, 295, 309, 318, 331, 371, 395, 426, 434, 463, 554, 569, 590, 664], "ζ = 1/2*": [28, 33, 68, 70, 78, 84, 90, 103, 103, 113, 123, 133, 171, 179, 206, 230, 248, 280, 296, 334, 361, 384, 385, 401, 431, 475, 517, 586, 618, 643], "ζ = 1": [32, 39, 49, 66, 73, 80, 82, 97, 102, 103, 130, 157, 170, 198, 202, 235, 247, 293, 301, 325, 353, 376, 377, 400, 442, 454, 525, 566, 617, 624]}, "(0, ζ, 0)": {"ζ = 0": [0, 0, 0, 56, 70, 81, 87, 96, 116, 120, 125, 142, 175, 184, 209, 247, 264, 295, 298, 318, 331, 372, 392, 426, 434, 454, 525, 569, 601, 637], "ζ = 1/2*": [23, 34, 52, 55, 77, 79, 87, 91, 91, 115, 141, 145, 173, 187, 207, 250, 252, 291, 302, 321, 339, 375, 386, 409, 438, 454, 525, 565, 610, 631], "ζ = 1": [32, 39, 49, 66, 73, 80, 82, 97, 102, 103, 130, 157, 170, 198, 202, 235, 247, 293, 301, 325, 353, 376, 377, 400, 442, 454, 525, 566, 617, 624]}, "(0, 0, ζ)": {"ζ = 0": [0, 0, 0, 56, 70, 76, 87, 96, 114, 116, 120, 149, 175, 184, 207, 250, 258, 295, 299, 318, 331, 371, 373, 426, 434, 463, 525, 569, 590, 631], "ζ = 1/4*": [25, 37, 55, 56, 65, 76, 86, 94, 107, 115, 130, 152, 169, 195, 201, 228, 255, 292, 303, 314, 342, 372, 373, 406, 432, 468, 527, 566, 603, 630], "ζ = 1/2": [32, 41, 53, 73, 74, 74, 83, 101, 102, 117, 140, 153, 160, 197, 199, 216, 253, 286, 307, 308, 351, 371, 380, 382, 430, 472, 528, 562, 613, 629]}}, "density_of_states": {"bin_width_cm-1": 40, "percent_of_modes": [4, 14, 15, 8, 6, 6, 4, 7, 5, 8, 5, 4, 2, 1, 4, 5, 1]}, "mean_frequency_cm-1": 257, "mean_frequency_by_element_cm-1": {"Ag": 97, "Au": 96, "Al": 443, "F": 307}, "debye_temperature_of_the_mean_frequency_K": 494, "widest_gap_cm-1": 9, "branch_groups": [{"branches": 17, "range_cm-1": [0, 264], "kinetic_energy_percent": {"F": 45, "Ag": 35, "Au": 17}}, {"branches": 9, "range_cm-1": [273, 493], "kinetic_energy_percent": {"F": 85, "Al": 13}}, {"branches": 4, "range_cm-1": [502, 666], "kinetic_energy_percent": {"F": 66, "Al": 33}}], "zero_point_energy_meV_per_atom": 47.9, "vibrational_free_energy_meV_per_atom": {"50 K": 47, "100 K": 43, "200 K": 26, "298 K": 1, "600 K": -118, "1000 K": -333}, "vibrational_entropy_J_per_K_mol_atoms": {"50 K": 4.3, "100 K": 10.7, "200 K": 21.3, "298 K": 29.2, "600 K": 45.1, "1000 K": 57.5}, "isochoric_heat_capacity_J_per_K_mol_atoms": {"50 K": 6.7, "100 K": 12.0, "200 K": 18.3, "298 K": 21.2, "600 K": 23.8, "1000 K": 24.5}, "isochoric_specific_heat_at_298_K_J_per_g_K": 0.383, "mean_on_site_force_constant_N_per_m": {"Ag": 77, "Au": 204, "Al": 362, "F": 133}, "rms_displacement_along_one_axis_at_298_K_Å": {"Ag": 0.128, "Au": 0.116, "Al": 0.101, "F": 0.144}, "rms_displacement_along_one_axis_at_0_K_Å": {"Ag": 0.046, "Au": 0.037, "Al": 0.047, "F": 0.067}, "rms_displacement_by_axis_at_298_K_Å": {"Ag": {"a": 0.113, "b": 0.144, "c": 0.129}, "Au": {"a": 0.095, "b": 0.139, "c": 0.103}, "Al": {"a": 0.091, "b": 0.111, "c": 0.105}, "F": {"a": 0.123, "b": 0.164, "c": 0.148}}}, "ground_state": {"method": "r²SCAN", "program": "dft", "energy_above_hull_meV_per_atom": 47, "magnetic_order": "none"}, "notes_on_the_results": {"notes": ["The zone's boundary is listed only where a wave doubles the cell. The softest mode there has 71% of its kinetic energy on F and 29% on Ag. F moves furthest."]}, "run_times": {"this_property": ["r²SCAN single point, 23 runs (10 atoms, 192 k-points): 13 to 30 s each on 4 vCPUs (AMD EPYC), summing to 9.0 min.", "r²SCAN single point, 62 runs (20 atoms, 96 k-points): 9 to 19 s each on 16 vCPUs (AMD EPYC), summing to 16 min.", "r²SCAN DFPT permittivity and Born charges with their ground state (10 atoms, 120 k-points, further k-points of its own for the field's response): 24 s on 16 vCPUs (AMD EPYC).", "phonopy, phonon spectrum and thermal properties from given force constants (10 atoms): 3 s on 4 vCPUs (AMD EPYC).", "phonopy, phonon density of states from given force constants (10 atoms): 2 s on 4 vCPUs (AMD EPYC).", "phonopy, phonon dispersion from given force constants (10 atoms): 2 s on 4 vCPUs (AMD EPYC).", "Together these used 4.9 vCPU-hours."]}}